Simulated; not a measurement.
{"formula": "YCo2Al2", "space_group": "I4/mmm", "property": "Bader charges", "method": {"name": "r²SCAN, with Bader's analysis of the density", "program": "our DFT code", "known_error": "In our tests on over 100 crystals, our DFT code's and VASP's mean charges of an element differed by 0.01 e in the median, and by about 0.3 e at most, in perchlorates, where our DFT code's match a calculation with all the electrons."}, "notes": ["Sites are numbered by element in the order of the structure's list, and are given only where an element's atoms differ by 0.05 e or more.", "A Bader charge is not an oxidation state: in a salt it's usually smaller, and in an alloy it also counts how the atoms share the space.", "Our own script averages the atoms' charges, and gives any maximum of the density on a bond between two like atoms of a non-metal or metalloid to those atoms.", "Electrons between the atoms, as in an electride, count as an atom's unless the density has a maximum there.", "The remaining notes are on the crystal's structure and ground state.", "r²SCAN puts the magnetic metals Cr, Fe and Co too low in energy beside many of their compounds, so one that has been made can seem unstable, most of all where that element is among its competing phases."], "caution": "The crystal's structure or ground state is in some doubt; see the notes after the results.", "structure": {"cell": {"a": 4.068, "c": 19.588}, "sites": [["Y", "4e", 0, 0, 0.1345], ["Co", "4d", 0, 0.5, 0.25], ["Co", "4e", 0, 0, 0.4332], ["Al", "4c", 0, 0.5, 0], ["Al", "4e", 0, 0, 0.3087]], "relaxed_in": "r²SCAN", "starting_structure": "a calculated one from the Alexandria database"}, "values": {"mean_charges_e": {"Y": 1.72, "Co": -2.19, "Al": 1.33}, "charges_of_unlike_sites_e": {"Co1": -1.85, "Co2": -2.53, "Al1": 1.29, "Al2": 1.37}, "mean_basin_volumes_Å3": {"Y": 15.3, "Co": 23.1, "Al": 9.8}}, "ground_state": {"method": "r²SCAN", "program": "our DFT code", "energy_above_hull_meV_per_atom": 113, "magnetic_order": "antiferromagnetic"}, "notes_on_the_results": {"notes": ["The remaining notes are on the crystal's structure and ground state.", "Only some starts reach its moments, and DFT often gives such a metal moments that the real one lacks, so this one's may not be real."]}, "run_times": {"this_property": ["Our DFT code, r²SCAN single point with Bader charges (20 atoms, 280 k-points, spin-polarised): 2.1 min on 16 vCPUs (Intel Xeon)."]}}